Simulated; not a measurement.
{"formula": "AuNpI5", "space_group": "C2/c", "property": "electric field gradients and quadrupole couplings", "method": {"name": "r²SCAN+rVV10", "program": "dft", "known_error": "These runs use the DFT code's usual PAW data, as the ground state did."}, "notes": ["The gradients are for atoms at rest. Vzz is the tensor's principal value of largest size. A coupling is the size of eQVzz/h, for the isotope's tabulated quadrupole moment Q (Stone, IAEA, INDC(NDS)-0833, 2021). A site's number counts its element's sites in the structure's order.", "Spin–orbit coupling is left out, which can move the gradients at and beside Au, Np and I. In our tests it moved some heavy elements' by next to nothing, and Bi's in Bi₂Se₃ by over half.", "The gradients are those of the magnetic state, whose order, uneven filling of the orbitals or slight distortion can give a site a gradient or an asymmetry that the structure's symmetry forbids. Where it makes a site's atoms differ, the largest is given. An NQR line leaves out the hyperfine field of that order, which would split it.", "The remaining notes are on the crystal's structure and ground state.", "A partly filled 5f shell has several states in r²SCAN, and a calculation can end in one that is up to 0.1 eV per atom above the lowest, with another gap and another ranking of the magnetic orders.", "The ground state's moments on neptunium are the spins alone, without the orbital moments that spin–orbit coupling brings. The real moments on neptunium, and their order, may be quite different, or they may vanish.", "r²SCAN puts the filled 5f levels of neptunium too high and the empty ones too low, so the real gap may be much wider than r²SCAN's, as it was by 1.5 to 2 eV in our tests of three dioxides.", "r²SCAN+rVV10 can choose the wrong magnetic order, or give one to a crystal that really has none."], "caution": "The crystal's structure or ground state is in some doubt; see the notes after the results.", "structure": {"cell": {"a": 11.463, "b": 10.174, "c": 11.21, "beta": 117.37}, "sites": [["Au", "4e", 0, 0.5833, 0.25], ["Np", "4c", 0.25, 0.25, 0], ["I", "4e", 0, 0.8512, 0.25], ["I", "8f", 0.1201, 0.1981, 0.1653], ["I", "8f", 0.1722, 0.4641, 0.4737]], "relaxed_in": "r²SCAN+rVV10", "starting_structure": "a calculated one from the Alexandria database"}, "values": {"sites": {"Au": {"Vzz_1e21_V_per_m2": 31.0, "asymmetry": 0.55, "Vzz_axis": "at 89° to its shortest bond (to I)", "isotope": "197Au", "quadrupole_coupling_size_MHz": 410, "highest_NQR_line_MHz": 215}, "Np": {"Vzz_1e21_V_per_m2": null}, "I1": {"Vzz_1e21_V_per_m2": -40.7, "asymmetry": 0.71, "isotope": "127I", "quadrupole_coupling_size_MHz": 677, "highest_NQR_line_MHz": 188}, "I2": {"Vzz_1e21_V_per_m2": 16.1, "asymmetry": 0.31, "isotope": "127I", "quadrupole_coupling_size_MHz": 267, "highest_NQR_line_MHz": 78.7}, "I3": {"Vzz_1e21_V_per_m2": 42.7, "asymmetry": 0.71, "isotope": "127I", "quadrupole_coupling_size_MHz": 710, "highest_NQR_line_MHz": 197}}}, "ground_state": {"method": "r²SCAN+rVV10", "program": "dft", "energy_above_hull_meV_per_atom": null, "magnetic_order": "antiferromagnetic"}, "notes_on_the_results": {"notes": ["In 10²¹ V/m², Vzz comes out as +25.0 (asymmetry 0.39) at Np. That isn't given as a value, since the f shell may be partly filled, and this calculation can't be relied on for which of its orbitals are filled.", "By Löwdin's projections in the DFT code, Au's d orbitals hold 9.76 electrons, and dxy + dx²−y² − (dxz + dyz)/2 − dz² is −0.10, with z along the axis of Vzz. These counts move charge from anions to cations, so they compare only between sites with like neighbours, and to about 0.03 electron. A positive imbalance makes Vzz more positive, but uneven p orbitals, which aren't counted, often outweigh it.", "The gradient at Au is less sure than the known error says. Those of linear gold(I) were 11 to 38% too small, and those of square-planar gold(III) up to 1.9 mm/s off, most of all where the measured one is near zero.", "The remaining notes are on the crystal's structure and ground state.", "The ground state's band edges weren't searched for again with spin–orbit coupling, so its gap with that may be too wide.", "We don't give the energy above the hull, which is in doubt."]}, "run_times": {"this_property": ["r²SCAN+rVV10 single point with electric field gradients (28 atoms, 36 k-points, spin-polarised): 88 s on 16 vCPUs (Intel Xeon).", "r²SCAN+rVV10 single point (28 atoms, 36 k-points, spin-polarised): 23 min on 16 vCPUs (Intel Xeon).", "Together these used 6.5 vCPU-hours."]}}